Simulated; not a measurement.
{"formula": "Pd2Si", "space_group": "Pnma", "property": "relaxed structure and formation energy", "method": {"name": "r²SCAN", "program": "dft", "known_error": "On alloys and other crystals with few anions or none in our tests, it missed measured formation enthalpies by 0.05 eV per atom and volumes by 1.5% on average. Its competing phases and elements may have used one too. Put on one zero, their energies agreed within 0.13 meV per atom in nine of ten, but about one magnetic run in fifty ended in another state."}, "notes": ["A learned potential took the relaxation's first steps, and DFT finished it. No distortion of lower symmetry was looked for, except any that an order of spins or orbitals brings, so the crystal may be unstable against one.", "The hull is built from a list of measured and predicted phases of these elements, in the same method. Most of those were relaxed by a learned potential and then loosely by DFT, which in a few left the potential's cell as it was.", "In our tests the cohesive energies of 22 transition metals missed by 0.4 eV per atom on average, and a compound carries its elements' errors in proportion.", "The states at the Fermi level are averaged over about 0.1 eV.", "A label such as Pd1 counts that element's sites, in the structure's order.", "The formation energy is relative to fcc Pd (ferromagnetic in r²SCAN, unlike the real metal; the moments lower it by about 10 meV per atom) and diamond Si."], "structure": {"cell": {"a": 6.299, "b": 3.708, "c": 7.296}, "sites": [["Pd", "4c", 0.0294, 0.25, 0.1582], ["Pd", "4c", 0.1396, 0.25, 0.5707], ["Si", "4c", 0.2516, 0.25, 0.8767]], "relaxed_in": "r²SCAN", "before_relaxation": {"source": "a calculated one from the Alexandria database", "space_group": "Pnma", "cell": {"a": 6.353, "b": 3.72, "c": 7.386}, "sites": [["Pd", "4c", 0.0306, 0.25, 0.1587], ["Pd", "4c", 0.1392, 0.25, 0.5714], ["Si", "4c", 0.2515, 0.25, 0.8762]]}}, "values": {"formation_energy_eV_per_atom": -0.681, "energy_above_hull_meV_per_atom": 0, "cohesive_energy_eV_per_atom": 4.97, "band_gap_eV": 0.0, "states_at_fermi_level_per_eV_per_atom": 0.19, "unenhanced_sommerfeld_coefficient_mJ_per_K2_per_mol_of_atoms": 0.45, "density_g_per_cm3": 9.39, "volume_Å3_per_atom": 14.2, "magnetic_order": "none", "dimensions_of_bonding": 3, "is_polar": false, "nearest_neighbours_Å": {"Pd–Si": 2.34}, "neighbours": {"Pd1": "5 Si (1 at 2.48, 2 at 2.58 and 2 at 2.81 Å) and 8 Pd at 2.86 to 3.09 Å", "Pd2": "4 Si (1 at 2.34, 2 at 2.43 and 1 at 2.47 Å) and 8 Pd at 2.76 to 3.09 Å [distorted cuboctahedron]", "Si": "9 Pd at 2.34 to 2.81 Å"}, "shortest_distances_of_other_pairs_Å": {"Si–Si": 3.65}, "lowest_mixture_of_other_formulas": [{"formula": "Pd5Si2", "space_group": "C2/c", "share_of_atoms": 0.718, "formation_energy_eV_per_atom": -0.599, "structure_is_from": "Alexandria"}, {"formula": "Pd6Si5", "space_group": "P2_1/m", "share_of_atoms": 0.282, "formation_energy_eV_per_atom": -0.533, "structure_is_by_analogy": true}], "energy_above_that_mixture_meV_per_atom": -101}, "measured": ["Measured on Pd2Si (P-62m): Sommerfeld coefficient 0.553 mJ/(K²·mol of atoms) (low-temperature specific heat).", "Measured on Pd2Si (P-62m): band gap 0 eV (a metal, no gap).", "Measured on Pd2Si (hexagonal, large cell, P-62m): density 9.46 g/cm³.", "Measured on Pd2Si (Fe2P type, P-62m): density 9.589 g/cm³ (X-ray density).", "Measured on Pd2Si (P-62m): formation enthalpy -240.2 kJ/mol.", "Measured on Pd2Si (P-62m): formation enthalpy -240 kJ/mol (298 K).", "Measured on SiPd2 (P-62m): volume 13.94 Å³/atom (diffraction)."], "notes_on_the_results": {"notes": ["Another structure of this formula, a measured one (COD 9017376) in space group P-62m, lies 1 meV per atom below the crystal, which counts as a tie, and has nearly the same volume.", "The relaxed crystal is itself among the listed phases, one built by analogy with a form of Pd₂Sn.", "No lower state came from starting with parallel spins.", "Its electrons could fill whole bands, but these overlap the next by at least 0.95 eV."]}, "run_times": {"relaxation_and_ground_state": ["The learned potential PET-MAD, first guess at the structure, which DFT may not use (12 atoms): 20 s on 4 vCPUs (AMD EPYC).", "r²SCAN single point, 5 runs (12 atoms): from 7 s (200 k-points, light settings) to 18 s (500 k-points) on 4 vCPUs (AMD EPYC), summing to 62 s.", "r²SCAN relaxation (12 atoms, 224 k-points, 6 steps): 11 s on 16 vCPUs (AMD EPYC).", "r²SCAN single point with band energies (12 atoms, 270 k-points, bands at 246 k-points): 13 s on 16 vCPUs (AMD EPYC).", "Together these used 12 vCPU-minutes."]}}